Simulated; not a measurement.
{"formula": "CoPt3", "space_group": "Cmmm", "property": "orbital make-up of the electronic states", "method": {"name": "r²SCAN, with Löwdin's projections of the states", "program": "our DFT code", "known_error": "In our tests on 61 crystals, our DFT code and VASP agreed within 0.05 eV on a centre and 1 point on a share nine times in ten, but another choice of orbitals often changes a share by 10 to 60% of itself, and typically moves a centre by 0.1 eV, or by 0.3 for an early metal's d and 0.7 for a metal's p."}, "notes": ["Our DFT code projects the states on free atoms' orbitals, made orthogonal by Löwdin's method, and our own script averages over energy, so counts and shares are approximate.", "A shell's centre is the mean energy of the middle 80% of its filled states, over all its element's atoms, and its marks are the means around their 10% and 90% points. Its count includes its share of the bonds, so a formally empty shell has one too.", "Energies are from the Fermi level, and states are counted down to −12 eV. A shell may have gaps between its marks, so its centre is a mean and needn't be a level. Weight in a distant band can pull a mark far out, and the centre too.", "Densities of states are of both spins, and are converged to about 5%, except beside narrow peaks and in dips. Those at the Fermi level are averaged over about 0.1 eV, so beside a steep edge they take in its tail.", "The rest of the states lies in shells that aren't named, such as most elements' outer s, or in no orbital, as between the atoms. Most metals' empty p shells aren't projected on, so their neighbours' counts and shares take in part of that weight.", "These states are calculated without spin–orbit coupling, which would split Pt 5d.", "The remaining notes are on the crystal's structure and ground state.", "r²SCAN puts the magnetic metals Cr, Fe and Co too low in energy beside many of their compounds, so one that has been made can seem unstable, most of all where that element is among its competing phases.", "r²SCAN can give a metal moments that are too large, or that the real one lacks, and can choose the wrong order."], "structure": {"cell": {"a": 5.487, "b": 7.686, "c": 2.76}, "sites": [["Co", "2a", 0, 0, 0], ["Pt", "2b", 0.5, 0, 0], ["Pt", "4f", 0.25, 0.25, 0.5]], "relaxed_in": "r²SCAN", "starting_structure": "a calculated one from the Alexandria database"}, "values": {"filled_shells": {"Co 3d": {"electrons_per_atom": 7.6, "centre_eV": -2.74, "lower_mark_eV": -5.0, "upper_mark_eV": -0.8}, "Pt 5d": {"electrons_per_atom": 9.0, "centre_eV": -3.67, "lower_mark_eV": -6.3, "upper_mark_eV": -1.0}}, "states_at_the_fermi_level_per_eV_per_atom": 0.66, "mean_states_per_eV_per_atom_in_ranges_from_the_fermi_level": {"−1.5 to 0 eV": 1.17, "−0.3 to 0 eV": 0.74, "0 to 0.3 eV": 0.66, "0 to 1.5 eV": 0.74}, "shares_at_the_fermi_level_percent": {"Pt 5d": 75, "Co 3d": 15, "the rest": 10}, "states_at_the_fermi_level_per_eV_per_atom_of_its_element": {"Co 3d": 0.39, "Pt 5d": 0.66}}, "ground_state": {"method": "r²SCAN", "program": "our DFT code", "energy_above_hull_meV_per_atom": 25, "magnetic_order": "ferromagnetic"}, "notes_on_the_results": {"notes": ["Within 1.5 eV of the Fermi level the density of states, per eV and atom and averaged over about 0.1 eV, is highest (1.86) at −1.30 eV. Within 1.5 eV of the Fermi level it is lowest (0.43) at the upper end of that range.", "The remaining notes are on the crystal's structure and ground state.", "The crystal lies 25 meV per atom above another structure of this formula, a measured one (COD 1524398) in space group Pm-3m."]}, "run_times": {"this_property": ["Our DFT code, r²SCAN single point with density of states (4 atoms, 832 k-points, 5,400-point k-mesh for the density of states, spin-polarised): 31 s on 16 vCPUs (AMD EPYC)."]}}